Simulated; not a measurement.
{"formula": "Sr2La2Cr3MoO12", "space_group": "C2/m", "property": "infrared spectrum", "method": {"name": "r²SCAN+U (U = 1 eV on Cr and 2.7 eV on Mo), from the harmonic vibrations at Γ and the Born charges, with those charges from Berry phases, and with the electronic permittivity in HSE06", "program": "dft", "known_error": "In our tests of r²SCAN on 200 measured infrared and Raman lines of 41 crystals, half of the frequencies were within 1.6% and nine in ten within 7%, soft ones worst, but no intensity was compared with a measurement; none of those tests was on a magnet."}, "notes": ["In our tests HSE06's electronic permittivity was 5% below the measured one in MnO, and 7 to 25% below PBEsol+U's in four oxides.", "By symmetry, the optical modes are 16Ag + 11Bg, seen in Raman spectra alone; and 12Au + 18Bu, seen in infrared spectra alone.", "Only a few kinds of bond are examined in naming a mode's motion, so it may also stretch others.", "The lines are at their harmonic, transverse frequencies. Stability away from Γ wasn't calculated. Intensities are areas, averaged over directions and for a mole of the formula as it's written. A relative one has the largest as 100, and is null where symmetry forbids the line. Brackets give the direction of the field that is absorbed. Only the main shares of the kinetic energy are given.", "The remaining notes are on the crystal's structure and ground state.", "The gap in r²SCAN+U may be too narrow, but a U on Mo or W can also open a gap in a crystal that is really a metal.", "r²SCAN+U can choose the wrong magnetic order, or give one to a crystal that really has none."], "caution": "Some of these results are doubtful; see the notes after them.", "values": {"infrared_active_lines": 30, "strongest_line_cm-1": 585, "its_intensity_km_per_mol": 3460, "total_intensity_km_per_mol": 23515, "highest_polar_longitudinal_frequency_cm-1": 784, "lines": [{"frequency_cm-1": 59, "symmetry": "Bg", "relative_intensity": null, "raman_active": true, "kinetic_energy": "O 71%, La 28%"}, {"frequency_cm-1": 76, "symmetry": "Bg", "relative_intensity": null, "raman_active": true, "kinetic_energy": "O 96%"}, {"frequency_cm-1": 96, "symmetry": "Bu (⊥ b)", "relative_intensity": 1, "raman_active": false, "kinetic_energy": "Sr 40%, La 33%, O 15%"}, {"frequency_cm-1": 99, "symmetry": "Bg", "relative_intensity": null, "raman_active": true, "kinetic_energy": "O 37%, Sr 29%, La 28%"}, {"frequency_cm-1": 103, "symmetry": "Au (∥ b)", "relative_intensity": 3, "raman_active": false, "kinetic_energy": "La 60%, Sr 19%"}, {"frequency_cm-1": 110, "symmetry": "Ag", "relative_intensity": null, "raman_active": true, "kinetic_energy": "La 50%, Sr 33%"}, {"frequency_cm-1": 112, "symmetry": "Bu (⊥ b)", "relative_intensity": 4, "raman_active": false, "kinetic_energy": "La 57%, Sr 31%"}, {"frequency_cm-1": 126, "symmetry": "Ag", "relative_intensity": null, "raman_active": true, "kinetic_energy": "La 66%, Sr 29%"}, {"frequency_cm-1": 135, "symmetry": "Bg", "relative_intensity": null, "raman_active": true, "kinetic_energy": "Sr 40%, La 37%, O 20%"}, {"frequency_cm-1": 142, "symmetry": "Ag", "relative_intensity": null, "raman_active": true, "kinetic_energy": "Sr 60%, La 38%"}, {"frequency_cm-1": 147, "symmetry": "Ag", "relative_intensity": null, "raman_active": true, "kinetic_energy": "Sr 66%, La 29%"}, {"frequency_cm-1": 152, "symmetry": "Bu (⊥ b)", "relative_intensity": 24, "raman_active": false, "kinetic_energy": "Sr 46%, O 22%"}, {"frequency_cm-1": 152, "symmetry": "Au (∥ b)", "relative_intensity": 28, "raman_active": false, "kinetic_energy": "Sr 51%, O 29%, Cr 15%"}, {"frequency_cm-1": 173, "symmetry": "Au (∥ b)", "relative_intensity": 2, "raman_active": false, "kinetic_energy": "O 62%, Mo 23%"}, {"frequency_cm-1": 175, "symmetry": "Bg", "relative_intensity": null, "raman_active": true, "kinetic_energy": "O 65%, Sr 24%"}, {"frequency_cm-1": 176, "symmetry": "Bu (⊥ b)", "relative_intensity": 25, "raman_active": false, "kinetic_energy": "Sr 29%, O 22%, La 21%"}, {"frequency_cm-1": 205, "symmetry": "Au (∥ b)", "relative_intensity": 0, "raman_active": false, "kinetic_energy": "O 97%"}, {"frequency_cm-1": 209, "symmetry": "Ag", "relative_intensity": null, "raman_active": true, "kinetic_energy": "O 86%"}, {"frequency_cm-1": 213, "symmetry": "Bu (⊥ b)", "relative_intensity": 3, "raman_active": false, "kinetic_energy": "O 46%, Mo 17%, Cr 17%"}, {"frequency_cm-1": 216, "symmetry": "Bg", "relative_intensity": null, "raman_active": true, "kinetic_energy": "O 90%"}, {"frequency_cm-1": 234, "symmetry": "Ag", "relative_intensity": null, "raman_active": true, "kinetic_energy": "O 65%, Cr 23%"}, {"frequency_cm-1": 259, "symmetry": "Bu (⊥ b)", "relative_intensity": 4, "raman_active": false, "kinetic_energy": "Mo 40%, Cr 30%, O 24%"}, {"frequency_cm-1": 267, "symmetry": "Au (∥ b)", "relative_intensity": 0, "raman_active": false, "kinetic_energy": "O 93%"}, {"frequency_cm-1": 287, "symmetry": "Ag", "relative_intensity": null, "raman_active": true, "kinetic_energy": "Cr 73%, O 25%"}, {"frequency_cm-1": 288, "symmetry": "Au (∥ b)", "relative_intensity": 0, "raman_active": false, "kinetic_energy": "O 100%"}, {"frequency_cm-1": 319, "symmetry": "Bg", "relative_intensity": null, "raman_active": true, "kinetic_energy": "O 63%, Cr 37%"}, {"frequency_cm-1": 320, "symmetry": "Bu (⊥ b)", "relative_intensity": 32, "raman_active": false, "kinetic_energy": "O 64%, Mo 30%"}, {"frequency_cm-1": 322, "symmetry": "Au (∥ b)", "relative_intensity": 4, "raman_active": false, "kinetic_energy": "O 73%, Mo 22%"}, {"frequency_cm-1": 345, "symmetry": "Bu (⊥ b)", "relative_intensity": 17, "raman_active": false, "kinetic_energy": "O 90%"}, {"frequency_cm-1": 349, "symmetry": "Bu (⊥ b)", "relative_intensity": 56, "raman_active": false, "kinetic_energy": "O 59%, Cr 39%"}, {"frequency_cm-1": 351, "symmetry": "Au (∥ b)", "relative_intensity": 28, "raman_active": false, "kinetic_energy": "O 62%, Mo 24%"}, {"frequency_cm-1": 354, "symmetry": "Au (∥ b)", "relative_intensity": 40, "raman_active": false, "kinetic_energy": "O 52%, Cr 45%"}, {"frequency_cm-1": 357, "symmetry": "Bu (⊥ b)", "relative_intensity": 57, "raman_active": false, "kinetic_energy": "Cr 46%, O 35%, Mo 19%"}, {"frequency_cm-1": 358, "symmetry": "Ag", "relative_intensity": null, "raman_active": true, "kinetic_energy": "O 55%, Cr 41%"}, {"frequency_cm-1": 371, "symmetry": "Bu (⊥ b)", "relative_intensity": 15, "raman_active": false, "kinetic_energy": "Cr 79%"}, {"frequency_cm-1": 375, "symmetry": "Au (∥ b)", "relative_intensity": 6, "raman_active": false, "kinetic_energy": "Cr 82%, O 18%"}, {"frequency_cm-1": 378, "symmetry": "Ag", "relative_intensity": null, "raman_active": true, "kinetic_energy": "O 81%, Cr 18%"}, {"frequency_cm-1": 378, "symmetry": "Bg", "relative_intensity": null, "raman_active": true, "kinetic_energy": "O 64%, Cr 34%"}, {"frequency_cm-1": 383, "symmetry": "Bg", "relative_intensity": null, "raman_active": true, "kinetic_energy": "O 99%"}, {"frequency_cm-1": 385, "symmetry": "Bu (⊥ b)", "relative_intensity": 42, "raman_active": false, "kinetic_energy": "Cr 69%, O 27%"}, {"frequency_cm-1": 394, "symmetry": "Bu (⊥ b)", "relative_intensity": 1, "raman_active": false, "kinetic_energy": "O 80%, Cr 15%"}, {"frequency_cm-1": 403, "symmetry": "Ag", "relative_intensity": null, "raman_active": true, "kinetic_energy": "O 98%"}, {"frequency_cm-1": 428, "symmetry": "Ag", "relative_intensity": null, "raman_active": true, "kinetic_energy": "O 99%"}, {"frequency_cm-1": 479, "symmetry": "Ag", "relative_intensity": null, "raman_active": true, "kinetic_energy": "O 83%, Cr 15%"}, {"frequency_cm-1": 486, "symmetry": "Bu (⊥ b)", "relative_intensity": 6, "raman_active": false, "kinetic_energy": "O 87%"}, {"frequency_cm-1": 552, "symmetry": "Au (∥ b)", "relative_intensity": 97, "raman_active": false, "kinetic_energy": "O 93%", "motion": "stretches Cr–O"}, {"frequency_cm-1": 570, "symmetry": "Bu (⊥ b)", "relative_intensity": 72, "raman_active": false, "kinetic_energy": "O 94%", "motion": "stretches Cr–O"}, {"frequency_cm-1": 579, "symmetry": "Bg", "relative_intensity": null, "raman_active": true, "kinetic_energy": "O 95%", "motion": "stretches Cr–O"}, {"frequency_cm-1": 581, "symmetry": "Au (∥ b)", "relative_intensity": 2, "raman_active": false, "kinetic_energy": "O 94%", "motion": "stretches Cr–O"}, {"frequency_cm-1": 585, "symmetry": "Bu (⊥ b)", "relative_intensity": 100, "raman_active": false, "kinetic_energy": "O 93%", "motion": "stretches Cr–O"}, {"frequency_cm-1": 601, "symmetry": "Ag", "relative_intensity": null, "raman_active": true, "kinetic_energy": "O 94%", "motion": "stretches Cr–O"}, {"frequency_cm-1": 602, "symmetry": "Bu (⊥ b)", "relative_intensity": 6, "raman_active": false, "kinetic_energy": "O 93%", "motion": "stretches Cr–O"}, {"frequency_cm-1": 623, "symmetry": "Ag", "relative_intensity": null, "raman_active": true, "kinetic_energy": "O 100%", "motion": "stretches Cr–O and Mo–O"}, {"frequency_cm-1": 628, "symmetry": "Bg", "relative_intensity": null, "raman_active": true, "kinetic_energy": "O 99%", "motion": "stretches Cr–O and Mo–O"}, {"frequency_cm-1": 742, "symmetry": "Ag", "relative_intensity": null, "raman_active": true, "kinetic_energy": "O 94%", "motion": "stretches Cr–O"}, {"frequency_cm-1": 760, "symmetry": "Bu (⊥ b)", "relative_intensity": 4, "raman_active": false, "kinetic_energy": "O 91%", "motion": "stretches Cr–O"}, {"frequency_cm-1": 806, "symmetry": "Ag", "relative_intensity": null, "raman_active": true, "kinetic_energy": "O 99%", "motion": "stretches Cr–O and Mo–O"}]}, "structure": {"cell": {"a": 9.51, "b": 5.531, "c": 9.539, "beta": 108.16}, "sites": [["Sr", "4i", 0.1213, 0, 0.3649], ["La", "4i", 0.3765, 0, 0.1199], ["Cr", "2a", 0, 0, 0], ["Cr", "4i", 0.2516, 0, 0.7529], ["Mo", "2d", 0, 0.5, 0.5], ["O", "4i", 0.1584, 0, 0.9074], ["O", "4i", 0.352, 0, 0.5952], ["O", "8j", 0.1059, 0.2566, 0.1371], ["O", "8j", 0.1128, 0.2545, 0.6454]], "relaxed_in": "r²SCAN+U (U = 1 eV on Cr and 2.7 eV on Mo)", "starting_structure": "a calculated one from the Materials Project"}, "ground_state": {"method": "r²SCAN+U", "program": "dft", "energy_above_hull_meV_per_atom": 6, "magnetic_order": "ferrimagnetic"}, "notes_on_the_results": {"notes": ["The second strongest line, at 552 cm⁻¹, is 97% as strong as the strongest, so a small error could make them change places.", "The Born charges, as means over directions and each element's atoms, are 2.59 for Sr, 4.32 for La, 3.74 for Cr, 7.03 for Mo and −2.67 for O. A line's dipole needn't follow from the mean Born charges, since their principal values run from −4.78 to −1.57 for O."]}, "run_times": {"this_property": ["r²SCAN+U finite-difference Γ-point phonons with their ground state (20 atoms, 108 k-points, spin-polarised): 24 min on 16 vCPUs (Intel Xeon).", "r²SCAN+U single point with Berry-phase polarisation, 37 runs (20 atoms, 196 k-points, spin-polarised): 23 s to 4.5 min each on 16 vCPUs (Intel Xeon), summing to 64 min.", "HSE06 single point (20 atoms, 32 k-points, spin-polarised): 4.8 min on 16 vCPUs (Intel Xeon).", "HSE06 DFPT permittivity and Born charges with their ground state (20 atoms, 32 k-points, further k-points of its own for the field's response, spin-polarised): 10 min on 32 vCPUs (Intel Xeon).", "Together these used 30 vCPU-hours."]}}